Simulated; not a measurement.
{"material": "amorphous Ta₀.₉Sc₀.₁O₂.₄ on GaN", "family": "amorphous insulators on GaN and silicon carbide", "design": {"channel": "GaN", "host": "Ta", "guest": "Sc", "share": 0.1, "nitrogen": 0}, "what": "one cell of amorphous Ta₀.₉Sc₀.₁O₂.₄", "formula": "Sc3Ta27O72", "method": "Quenched from the melt with the learned potential PET-MAD, which also gave the vibrations, and relaxed with its cell in r²SCAN (our DFT code). The gap with vibrations is from one snapshot, so its difference from the gap at rest is noisy. A gap is at Γ. It passes over one filled level for every 20 anions, and up to as many empty ones that are spread over fewer than ten atoms. The optical permittivity is from r²SCAN in VASP.", "check_against_measurements": {"summary": "Barriers for holes were compared with 18 photoemission values from three groups, mostly of simple oxides on GaN. A change of insulator within one group's values was 0.63 eV off, against 1.03 eV for predicting no change, but among the metal oxides alone it was hardly better than predicting no change. Barriers for electrons failed the same check (1.6 eV off, no better than no change), and oxynitrides, the interface's own dipole and the other properties are unchecked.", "properties": {"barrier for holes": {"bar": "missed, with an error in a change of 0.63 eV, where 0.5 was allowed and predicting no change gives 1.03", "least_change_taken_as_resolved": "0.65 eV"}}, "failed": {"barrier for electrons": "an error in a change of 1.63 eV, against a bar of 0.50 and 1.60 for predicting no change"}}, "known_limit": "Against 12 measured cases on GaN and SiC, ten of this method's conduction edges were within about 0.8 eV, as often high as low. MgO's was about 3 eV too low, and that of an oxide of Al and Ti 1.5 eV too high. So a change in the barrier for electrons between insulators was no better than predicting none.", "caveats": ["By our own rule, a cell is partly crystallised if its cations' strongest Bragg peak is over half a perfect crystal's. Glassy ones have 0.15 to 0.4 of it, and some lie between.", "The hybrid's gaps of these glasses can miss those of real films by about 2 eV either way. Silica's is 9.9 eV against a measured 8.9 (Afanas'ev and Stesmans, 2000), and MgO's barriers on GaN are 2.3 eV for holes and 0.1 for electrons, against a measured 1.2 and 2.8 (Supardan and colleagues, 2019)."], "quench_ps": 13.8, "partly_crystallised": false, "density_g_cm3": 6.777, "optical_permittivity_zz": 3.975, "gap_ev": {"r2scan": 4.038, "hse06": 5.096, "dielectric_dependent_pbe0": 5.878, "dielectric_dependent_pbe0_with_vibrations": 5.489}, "cations": {"Sc": {"anions_around": 6.333, "median_bond_angstrom": 2.177}, "Ta": {"anions_around": 5.519, "median_bond_angstrom": 1.942}}, "largest_force_left_ev_angstrom": 0.027, "structure_from_learned_potential": {"lattice_angstrom": [[11.644, 0.0, 0.0], [0.0, 11.644, 0.0], [0.0, 0.0, 11.644]], "sites_fractional": [["O", 0.7086, 0.5987, 0.0053], ["Ta", 0.9505, 0.4518, 0.5936], ["Ta", 0.7498, 0.053, 0.3081], ["Ta", 0.0986, 0.855, 0.3963], ["O", 0.6085, 0.0646, 0.3868], ["O", 0.2629, 0.72, 0.6718], ["O", 0.3155, 0.1917, 0.8491], ["Ta", 0.656, 0.415, 0.5664], ["Ta", 0.9777, 0.1714, 0.7129], ["O", 0.4676, 0.3869, 0.8736], ["O", 0.0356, 0.4585, 0.2375], ["O", 0.5466, 0.6319, 0.8309], ["Ta", 0.327, 0.2073, 0.5258], ["Ta", 0.9303, 0.8195, 0.0333], ["O", 0.5757, 0.1882, 0.77], ["O", 0.4135, 0.1406, 0.6402], ["O", 0.6223, 0.7763, 0.6368], ["O", 0.2151, 0.7325, 0.4168], ["Ta", 0.5911, 0.794, 0.8019], ["O", 0.9271, 0.7601, 0.641], ["Ta", 0.0098, 0.3188, 0.9936], ["Sc", 0.579, 0.7254, 0.4671], ["O", 0.5333, 0.3707, 0.6536], ["O", 0.6505, 0.4073, 0.0702], ["O", 0.2038, 0.0708, 0.038], ["O", 0.7054, 0.4536, 0.8305], ["O", 0.0515, 0.2026, 0.888], ["O", 0.113, 0.8616, 0.5603], ["O", 0.4031, 0.3166, 0.4354], ["Ta", 0.782, 0.6907, 0.6377], ["O", 0.7387, 0.0957, 0.1548], ["O", 0.0707, 0.894, 0.0365], ["Ta", 0.5837, 0.4997, 0.916], ["O", 0.7962, 0.9036, 0.3032], ["O", 0.6664, 0.5755, 0.5616], ["O", 0.2966, 0.8054, 0.0298], ["O", 0.2563, 0.9454, 0.8486], ["Ta", 0.3234, 0.6309, 0.3615], ["O", 0.3116, 0.3267, 0.6509], ["O", 0.9539, 0.1368, 0.5623], ["O", 0.7997, 0.3581, 0.6019], ["O", 0.953, 0.447, 0.926], ["Ta", 0.9036, 0.4445, 0.3209], ["O", 0.7523, 0.7183, 0.7958], ["O", 0.971, 0.767, 0.3862], ["O", 0.3504, 0.325, 0.2172], ["Ta", 0.0355, 0.1744, 0.4161], ["O", 0.1089, 0.7736, 0.8062], ["O", 0.444, 0.6206, 0.4613], ["Sc", 0.6462, 0.5724, 0.1639], ["O", 0.5868, 0.244, 0.2148], ["O", 0.4348, 0.8287, 0.7859], ["Ta", 0.2818, 0.7777, 0.8203], ["O", 0.3534, 0.9741, 0.2065], ["O", 0.5212, 0.4948, 0.2643], ["O", 0.6636, 0.9486, 0.8015], ["O", 0.0695, 0.0168, 0.3822], ["O", 0.8752, 0.1384, 0.3556], ["O", 0.1552, 0.8599, 0.2401], ["Ta", 0.8122, 0.733, 0.3197], ["O", 0.1011, 0.0698, 0.7379], ["O", 0.8977, 0.2643, 0.0877], ["O", 0.8598, 0.5514, 0.6944], ["O", 0.7226, 0.2174, 0.9621], ["O", 0.6227, 0.3604, 0.4224], ["Ta", 0.1983, 0.0903, 0.8744], ["Ta", 0.2278, 0.9252, 0.1133], ["Ta", 0.642, 0.9389, 0.0581], ["O", 0.3662, 0.6974, 0.2216], ["O", 0.7972, 0.345, 0.2556], ["O", 0.3053, 0.6386, 0.9018], ["Ta", 0.4968, 0.3458, 0.3025], ["O", 0.1253, 0.254, 0.298], ["O", 0.3705, 0.0858, 0.4138], ["Ta", 0.3416, 0.6359, 0.0647], ["O", 0.8983, 0.7586, 0.1739], ["Ta", 0.428, 0.2796, 0.7511], ["O", 0.9366, 0.6965, 0.9404], ["O", 0.5782, 0.9391, 0.2048], ["Ta", 0.7246, 0.2716, 0.1153], ["O", 0.6516, 0.7124, 0.2884], ["O", 0.2471, 0.491, 0.344], ["Ta", 0.6824, 0.1073, 0.8444], ["O", 0.5841, 0.8156, 0.9779], ["O", 0.2455, 0.5255, 0.1175], ["O", 0.8127, 0.5728, 0.256], ["O", 0.5806, 0.0569, 0.9768], ["O", 0.8347, 0.1299, 0.7764], ["O", 0.0119, 0.3299, 0.6883], ["Ta", 0.1997, 0.3826, 0.2207], ["O", 0.8876, 0.5374, 0.4612], ["O", 0.763, 0.7513, 0.4768], ["O", 0.4725, 0.855, 0.4144], ["Ta", 0.0927, 0.7296, 0.654], ["Ta", 0.4667, 0.9852, 0.3305], ["Sc", 0.8319, 0.5691, 0.8842], ["O", 0.4887, 0.5773, 0.055], ["O", 0.9755, 0.3452, 0.4471], ["O", 0.8013, 0.9196, 0.0141], ["O", 0.0694, 0.5683, 0.6138], ["O", 0.1482, 0.3349, 0.0706], ["O", 0.1659, 0.1868, 0.5167]]}, "structure_after_r2scan": {"lattice_angstrom": [[11.393, 0.102, -0.232], [0.102, 11.478, -0.154], [-0.232, -0.154, 11.574]], "sites_fractional": [["O", 0.7183, 0.5727, 0.004], ["Ta", 0.9592, 0.4465, 0.5903], ["Ta", 0.721, 0.0821, 0.3068], ["Ta", 0.0987, 0.8536, 0.3759], ["O", 0.5725, 0.1002, 0.3875], ["O", 0.264, 0.7088, 0.6902], ["O", 0.3273, 0.1823, 0.8624], ["Ta", 0.6641, 0.4097, 0.5978], ["Ta", 0.9859, 0.1679, 0.7], ["O", 0.462, 0.3865, 0.8744], ["O", 0.0445, 0.461, 0.2394], ["O", 0.5361, 0.634, 0.8361], ["Ta", 0.3218, 0.1974, 0.5299], ["Ta", 0.9113, 0.8436, 0.0238], ["O", 0.5912, 0.1896, 0.7806], ["O", 0.4156, 0.1266, 0.6428], ["O", 0.6078, 0.7683, 0.6323], ["O", 0.1895, 0.7009, 0.3864], ["Ta", 0.5796, 0.795, 0.7971], ["O", 0.927, 0.7622, 0.636], ["Ta", 0.0118, 0.3188, 0.0017], ["Sc", 0.5651, 0.7139, 0.4604], ["O", 0.5254, 0.36, 0.6539], ["O", 0.6407, 0.3804, 0.0501], ["O", 0.185, 0.0933, 0.0518], ["O", 0.6919, 0.4574, 0.7982], ["O", 0.0473, 0.2021, 0.8887], ["O", 0.1201, 0.8503, 0.541], ["O", 0.4123, 0.2931, 0.4434], ["Ta", 0.7805, 0.6898, 0.634], ["O", 0.7673, 0.0848, 0.1478], ["O", 0.058, 0.8978, 0.0624], ["Ta", 0.5844, 0.4961, 0.9105], ["O", 0.7751, 0.9359, 0.3487], ["O", 0.6647, 0.5679, 0.562], ["O", 0.3035, 0.7949, 0.0362], ["O", 0.2411, 0.9414, 0.9054], ["Ta", 0.3101, 0.6048, 0.3408], ["O", 0.3041, 0.3144, 0.6579], ["O", 0.9477, 0.1282, 0.5503], ["O", 0.8164, 0.3478, 0.6135], ["O", 0.9494, 0.4435, 0.9292], ["Ta", 0.9086, 0.4686, 0.3156], ["O", 0.7489, 0.7182, 0.7926], ["O", 0.9623, 0.7824, 0.3327], ["O", 0.3637, 0.2956, 0.2261], ["Ta", 0.0228, 0.1741, 0.4056], ["O", 0.1032, 0.7842, 0.8059], ["O", 0.4256, 0.6147, 0.4539], ["Sc", 0.6652, 0.5425, 0.1707], ["O", 0.6232, 0.2272, 0.2248], ["O", 0.4188, 0.8352, 0.8054], ["Ta", 0.2723, 0.7689, 0.8462], ["O", 0.3659, 0.9929, 0.1808], ["O", 0.5292, 0.4689, 0.2712], ["O", 0.6466, 0.9485, 0.7812], ["O", 0.0487, 0.015, 0.3671], ["O", 0.8508, 0.1721, 0.3507], ["O", 0.1894, 0.8779, 0.2447], ["Ta", 0.7866, 0.7662, 0.3139], ["O", 0.1162, 0.068, 0.7361], ["O", 0.9168, 0.276, 0.1194], ["O", 0.867, 0.5527, 0.6943], ["O", 0.7728, 0.2124, 0.9552], ["O", 0.6343, 0.3492, 0.4469], ["Ta", 0.1965, 0.0993, 0.8862], ["Ta", 0.2307, 0.9373, 0.0998], ["Ta", 0.6634, 0.9454, 0.0652], ["O", 0.3784, 0.7039, 0.2289], ["O", 0.7776, 0.3984, 0.234], ["O", 0.2888, 0.6219, 0.9187], ["Ta", 0.5171, 0.3215, 0.3201], ["O", 0.1213, 0.2384, 0.288], ["O", 0.3372, 0.0638, 0.4153], ["Ta", 0.352, 0.6298, 0.0799], ["O", 0.8014, 0.8327, 0.1441], ["Ta", 0.4319, 0.2682, 0.7556], ["O", 0.929, 0.7022, 0.9561], ["O", 0.5902, 0.9648, 0.2088], ["Ta", 0.744, 0.2639, 0.1063], ["O", 0.6372, 0.7006, 0.2805], ["O", 0.2467, 0.4533, 0.3668], ["Ta", 0.7028, 0.0934, 0.8429], ["O", 0.606, 0.8243, 0.9719], ["O", 0.2697, 0.524, 0.1662], ["O", 0.8366, 0.6101, 0.2489], ["O", 0.6024, 0.0662, 0.9797], ["O", 0.8461, 0.1167, 0.76], ["O", 0.0314, 0.3262, 0.6853], ["Ta", 0.2113, 0.3606, 0.2305], ["O", 0.8876, 0.5448, 0.4652], ["O", 0.7547, 0.7499, 0.4712], ["O", 0.4822, 0.859, 0.4065], ["Ta", 0.0987, 0.7298, 0.6484], ["Ta", 0.4541, 0.9917, 0.329], ["Sc", 0.8346, 0.5709, 0.8779], ["O", 0.5016, 0.5731, 0.0606], ["O", 0.978, 0.3529, 0.4395], ["O", 0.8109, 0.9553, 0.9532], ["O", 0.0771, 0.5668, 0.6151], ["O", 0.159, 0.3485, 0.0655], ["O", 0.1546, 0.1884, 0.5131]]}, "run_times": ["r²SCAN and HSE06 on the channel's crystal in our DFT code (4 atoms): 11 s on 16 vCPUs (Intel Xeon).", "melt, quench and vibrations of the glass with PET-MAD, 6 runs (102 atoms): 1,667 to 2,326 s each on 4 vCPUs (AMD EPYC).", "r²SCAN relaxation of the glass in our DFT code, 6 runs (102 atoms): 134 to 610 s each on 16 vCPUs (AMD EPYC, Intel Xeon).", "levels of the glass in our DFT code, once with HSE06 and twice with dielectric-dependent PBE0, 6 runs (102 atoms): 219 to 523 s each on 16 vCPUs (AMD EPYC, Intel Xeon).", "melt and quench of the insulator on the channel with PET-MAD, 10 runs (279 atoms): 696 to 2,383 s each on 16 vCPUs (AMD EPYC, Intel Xeon).", "r²SCAN relaxation of the stack in our DFT code, 10 runs (369 atoms): 390 to 768 s each on 16 vCPUs (AMD EPYC, Intel Xeon)."]}